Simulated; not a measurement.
{"formula": "ZnSc6S5", "space_group": "C2/m", "property": "electric field gradients and quadrupole couplings", "method": {"name": "r²SCAN", "program": "dft", "known_error": "In our tests on 74 crystals, 83 quadrupole couplings of various elements lay typically 10% from the measured ones, and within 25% four times in five, though small ones can be far off."}, "notes": ["The gradients are for atoms at rest. Vzz is the tensor's principal value of largest size. A coupling is the size of eQVzz/h, for the isotope's tabulated quadrupole moment Q (Stone, IAEA, INDC(NDS)-0833, 2021). A site's number counts its element's sites in the structure's order."], "caution": "Some of these results are doubtful; see the notes after them.", "values": {"sites": {"Zn": {"Vzz_1e21_V_per_m2": 0.42, "asymmetry": 0.34, "isotope": "67Zn", "quadrupole_coupling_size_MHz": 1.25, "highest_NQR_line_MHz": 0.368}, "Sc1": {"Vzz_1e21_V_per_m2": -2.13, "asymmetry": 0.06, "Vzz_axis": "along its bonds to S and Zn", "isotope": "45Sc", "quadrupole_coupling_size_MHz": 11.3, "highest_NQR_line_MHz": 2.42}, "Sc2": {"Vzz_1e21_V_per_m2": -2.23, "asymmetry": 0.01, "Vzz_axis": "along its bonds to S and Zn", "isotope": "45Sc", "quadrupole_coupling_size_MHz": 11.8, "highest_NQR_line_MHz": 2.54}, "S1": {"Vzz_1e21_V_per_m2": 0.99, "asymmetry": 1.0, "isotope": "33S", "quadrupole_coupling_size_MHz": 1.67, "highest_NQR_line_MHz": 0.963}, "S2": {"Vzz_1e21_V_per_m2": 0.47, "asymmetry": 0.28, "isotope": "33S", "quadrupole_coupling_size_MHz": 0.797, "highest_NQR_line_MHz": 0.404}, "S3": {"Vzz_1e21_V_per_m2": -0.58, "asymmetry": 0.37, "isotope": "33S", "quadrupole_coupling_size_MHz": 0.974, "highest_NQR_line_MHz": 0.498}}}, "structure": {"cell": {"a": 6.435, "b": 11.132, "c": 6.428, "beta": 109.46}, "sites": [["Zn", "2a", 0, 0, 0], ["Sc", "4i", 0.2507, 0, 0.7523], ["Sc", "8j", 0.2507, 0.3333, 0.7512], ["S", "2d", 0, 0.5, 0.5], ["S", "4g", 0, 0.3338, 0], ["S", "4h", 0, 0.1676, 0.5]], "relaxed_in": "r²SCAN", "starting_structure": "a calculated one from the Alexandria database"}, "ground_state": {"method": "r²SCAN", "program": "dft", "energy_above_hull_meV_per_atom": 31, "magnetic_order": "none"}, "notes_on_the_results": {"notes": ["At Zn, S1, S2 and S3, a coarser mesh of k-points may change the gradient by up to a quarter, or by 0.04 × 10²¹ V/m² where it is small.", "Where the asymmetry is near 1, Vzz's sign and axis say little."]}, "run_times": {"this_property": ["r²SCAN single point with electric field gradients, 2 runs (12 atoms): 15 s (8×8×8 k-mesh) and 23 s (10×10×10 k-mesh) on 16 vCPUs (AMD EPYC)."]}}